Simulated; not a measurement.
{"formula": "Cd4BeSe5", "space_group": "I-4", "property": "refractive index and optical absorption", "method": {"name": "r²SCAN+rVV10 by independent particles, moved to HSE06's gap, without excitons, local fields, phonons or spin–orbit coupling", "program": "dft", "known_error": "In our tests on 54 crystals with direct gaps over 1.2 eV, it missed the refractive index measured below the gap by 3% on average, while Abbe numbers were about a quarter too high, and absorption near the edge was often only half the measured."}, "notes": ["The onsets share the error of HSE06's gap. In our tests on 150 semiconductors to which it gave 1 to 4 eV, HSE06 missed the measured gap by 0.3 eV on average, and was up to about 1 eV too narrow in ionic ones.", "The remaining notes are on the crystal's structure and ground state.", "The gap in r²SCAN+rVV10 is typically 20 to 30% too narrow, by our tests."], "caution": "Some of these results are doubtful; see the notes after them.", "structure": {"cell": {"a": 9.295, "c": 5.925}, "sites": [["Cd", "8g", 0.1037, 0.2904, 0.4998], ["Be", "2a", 0, 0, 0], ["Se", "2c", 0, 0.5, 0.25], ["Se", "8g", 0.085, 0.8199, 0.7842]], "relaxed_in": "r²SCAN+rVV10", "starting_structure": "a calculated one, made by putting other elements into a structure from the Materials Project or the Crystallography Open Database and relaxing it with the learned potential PET-OMat"}, "values": {"refractive_index_at_long_wavelengths": 2.48, "electronic_permittivity": 6.14, "refractive_index_at_589_nm": 2.77, "refractive_index_at_589_nm_by_polarisation": {"across c": 2.77, "along c": 2.79}, "birefringence_at_long_wavelengths": 0.011, "birefringence_at_589_nm": 0.023, "abbe_number": null, "onset_of_direct_absorption_at_1_per_μm_eV": 2.0, "onset_above_band_gap_eV": 0.03, "onset_of_direct_absorption_at_10_per_μm_eV": 3.22, "direct_absorption_at_589_nm_per_μm": 2.5, "efficiency_of_an_ideal_solar_cell_0.5_μm_thick_by_direct_absorption_percent": 22.1}, "ground_state": {"method": "r²SCAN+rVV10", "program": "dft", "energy_above_hull_meV_per_atom": 15, "magnetic_order": "none"}, "notes_on_the_results": {"notes": ["Every transition is moved up by 0.49 eV, which makes the least direct gap 1.97 eV, as in HSE06. That is also its band gap.", "The transition across r²SCAN+rVV10's least direct gap, at Γ, is allowed: its Kane energy 2|p|²/m is 11 eV, as a mean over polarisations (10 across c and 11 along c). That is summed over the 3 transitions within about 0.03 eV of the lowest.", "The polarisations' onsets lie close together: their spread, from where one reaches 1 per μm to where all do, is 0.02 eV.", "Up to 9 eV, the mean ε₂, smoothed, has peaks of 6.4 at 4.3 eV and 9.2 at 5.9 eV.", "Light of 589 nm lies above the direct gap, so the index there is the real part of a complex one, which we haven't tested and which can change fast with the wavelength. The mean index rises by 0.0724 from 656 to 486 nm, for an Abbe number of 24.5, which doesn't count, since the crystal absorbs at or near those wavelengths.", "Sunlight (AM1.5G) offers 15.2 mA/cm² above the band gap of 1.97 eV, of which a film 500 nm thick on a mirror, with no reflection at its front, absorbs 14.3. With only the radiative loss of a perfect absorber with that gap, a film's efficiency would be 22.1%.", "Spin–orbit coupling, which is left out, narrows the least direct gap by 0.14 eV, and may move the onsets by as much."]}, "run_times": {"this_property": ["HSE06 single point (10 atoms, 81 k-points): 48 s on 16 vCPUs (AMD EPYC).", "r²SCAN+rVV10 single point with independent-particle optics, 2 runs (10 atoms, 81 k-points): 28 s (1 k-point for the optics, 16 empty bands) and 4.1 min (47 empty bands) on 4 vCPUs (AMD EPYC).", "Together these used 31 vCPU-minutes."]}}